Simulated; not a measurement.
{"material": "TaRh₃ on 6H-SiC(0001)", "family": "contacts to silicon carbide", "design": {"semiconductor": "6H-SiC", "face": "(0001)", "contact": "TaRh3"}, "name": "TaRh₃ on 6H-SiC(0001)", "semiconductor": "6H-SiC", "semiconductor_face": "(0001)", "contact": "TaRh3", "contact_structure": "relaxed from COD 1537859", "contact_space_group": "Pm-3m", "spin": "none, so any magnetic order is left out", "terminating_element": null, "segregated_element": null, "method": "Periodic cells of alternating semiconductor and contact, each with two interfaces and its own orientation of the contact, which takes the strain. The learned potential PET-MAD chose each cell's endings and arrangement. Our DFT code then relaxed all but the semiconductor's middle in r²SCAN (PAW, 480 eV). A barrier joins r²SCAN's Fermi level to the bulk's HSE06 band edges through the electrostatic potential in that middle, with spin–orbit coupling in the valence edge. It is the named face's, and the interface energy is the mean of that face's and the opposite one's. The interface energy is against the bulk semiconductor and the strained contact, whose strain energy is the learned potential's, at the chemical potentials given, which are in the middle of any range that is left free, and against the pure element for any added atoms. That with no reservoir has each cell at the potentials that favour it least, of those that the two crystals allow. A relaxation has settled once its forces are under 0.12 eV/Å and the next step promises under 0.03 eV, or once they are under 0.35 eV/Å and two steps have gained under 0.03 eV.", "check_against_measurements": {"summary": "This method failed its comparison with measurements on such contacts. Against 8 published barriers of cleanly laid or reacted contacts on bare 6H-SiC, it was 0.39 eV off (root mean square), and 0.18 eV too high on average. Seven more, on oxygen-covered 3C-SiC, were 0.71 eV too low. Over all 15, the difference between two contacts was 0.51 eV off, which is worse than the 0.41 eV of predicting none, and had the right sign in only 12 of 23 pairs that differ by 0.2 eV or more. Most compounds, and interface energies, are unchecked. The calculated gaps are 0.11 to 0.14 eV under the measured ones in Hara's thesis (Kyoto University). So these values are this method's, and aren't known to be a real contact's.", "properties": {}}, "notes": ["with one cell, the barrier is that of the arrangement found, and another search could give a different one", "on this polar face the barrier is rough, as the potential's slope in the semiconductor's middle is followed in a straight line to the face", "every interface is clean and at 0 K; the search lets the outer 3 to 4 Å of each crystal mix, which for a reactive metal can take up most or all of the contact, as that may be only 11 Å thick", "the search is short and can miss the lowest arrangement, and the barriers have no image lowering or band bending", "the k-mesh is shifted to leave out the zone's centre, so states at a band's very edge aren't sampled; a negative barrier means that the Fermi level lies in the band, and its size is rough", "VASP supplied the band edges' small steps from the k-mesh to the true extrema, and the spin–orbit shift", "the search could add or remove outer atoms, so the element that meets the contact needn't be the one that usually ends this face"], "electron_barrier_eV": 1.03, "hole_barrier_eV": 1.88, "hse06_band_gap_eV": 2.91, "interface_energy_J_per_m2": 1.02, "interface_energy_with_no_reservoir_J_per_m2": 1.83, "values_are": "means over the cells", "cells_without_a_result": 0, "barrier_standard_error_eV": 0.27, "barrier_standard_error_is": "from the 0.27 eV by which such a contact's cells usually scatter", "chemical_potentials_against_the_elements_eV": {"Si": -0.36, "C": -0.36, "Ta": -1.3, "Rh": -0.43}, "cells": [{"contact_face": "(100)", "contact_strains_percent": [1.4, -2.5], "area_angstrom2": 73.8, "formula": "C72Rh54Si82Ta15", "electron_barrier_eV": 1.03, "hole_barrier_eV": 1.88, "interface_energy_J_per_m2": 1.02, "rough_electron_barrier_at_the_opposite_face_eV": 0.57, "k_mesh": [6, 2, 1], "largest_force_eV_per_angstrom": 0.101, "relaxation_settled": true, "thickest_mixed_layer_angstrom": 0.4, "contact_atoms": 69, "contact_atoms_over_3.6_angstrom_from_the_semiconductors": 38, "structure_from_the_learned_potential": {"lattice_angstrom": [[0.0, 5.329, 0.0], [-13.845, -2.664, 0.0], [-2.781, -2.939, 35.366]], "species": ["Rh", "Ta", "Ta", "Ta", "Ta", "Ta", "Rh", "Rh", "Rh", "Rh", "Rh", "Rh", "Rh", "Rh", "Rh", "Rh", "Rh", "Rh", "Rh", "Rh", "Si", "Si", "Si", "Si", "Si", "Si", "Si", "Si", "Si", "C", "C", "C", "C", "C", "C", "C", "C", "C", "Si", "Si", "Si", "Si", "Si", "Si", "Si", "Si", "Si", "C", "C", "C", "C", "C", "C", "C", "C", "C", "Si", "Si", "Si", "Si", "Si", "Si", "Si", "Si", "Si", "C", "C", "C", "C", "C", "C", "C", "C", "C", "Si", "Si", "Si", "Si", "Si", "Si", "Si", "Si", "Si", "C", "C", "C", "C", "C", "C", "C", "C", "C", "Si", "Si", "Si", "Si", "Si", "Si", "Si", "Si", "Si", "C", "C", "C", "C", "C", "C", "C", "C", "C", "Si", "Si", "Si", "Si", "Si", "Si", "Si", "Si", "Si", "C", "C", "C", "C", "C", "C", "C", "C", "C", "Si", "Si", "Si", "Si", "Si", "Si", "Si", "Si", "Si", "C", "C", "C", "C", "C", "C", "C", "C", "C", "Si", "Si", "Si", "Si", "Si", "Si", "Si", "Si", "Si", "C", "C", "C", "C", "C", "C", "C", "C", "C", "Si", "Si", "Si", "Si", "Si", "Si", "Si", "Si", "Si", "Rh", "Rh", "Rh", "Rh", "Rh", "Rh", "Rh", "Rh", "Rh", "Si", "Ta", "Rh", "Ta", "Ta", "Rh", "Rh", "Rh", "Rh", "Ta", "Ta", "Rh", "Rh", "Rh", "Rh", "Rh", "Rh", "Rh", "Rh", "Rh", "Rh", "Rh", "Rh", "Rh", "Rh", "Rh", "Ta", "Ta", "Ta", "Ta", "Ta", "Rh", "Rh", "Rh", "Rh", "Rh", "Rh", "Rh", "Rh", "Rh", "Rh"], "cartesian_positions_angstrom": [[-1.534, 4.42, -13.304], [-12.642, 1.755, -13.278], [-4.276, 4.418, -13.273], [-1.537, 1.764, -13.253], [-7.107, 1.757, -13.21], [-9.825, -0.905, -13.202], [-12.566, -0.905, -13.214], [-4.355, 1.758, -13.212], [-7.047, -0.91, -13.152], [-9.886, 1.756, -13.154], [-0.197, 0.41, -11.306], [-2.885, 0.409, -11.307], [-0.192, 3.116, -11.284], [-2.884, 3.113, -11.281], [-8.471, 3.091, -11.088], [-8.46, 0.427, -11.09], [-5.63, 0.423, -11.096], [-5.64, 3.088, -11.094], [-11.288, 0.424, -11.09], [-11.3, 3.09, -11.095], [-1.539, 4.45, -9.829], [-4.286, 4.415, -9.739], [-13.105, -0.92, -9.744], [-12.637, 1.752, -9.736], [-3.821, 1.742, -9.743], [-7.178, -0.912, -9.714], [-9.748, 1.751, -9.711], [-10.109, -0.92, -9.669], [-6.814, 1.745, -9.669], [-3.185, 1.76, -7.924], [-13.736, -0.905, -7.924], [-1.54, 4.45, -7.926], [-9.315, 1.768, -7.853], [-7.608, -0.896, -7.854], [-12.348, 1.769, -7.864], [-4.576, 4.432, -7.867], [-6.271, 1.765, -7.84], [-10.651, -0.9, -7.84], [-1.539, 2.644, -7.375], [-0.01, -0.0, -7.237], [-3.07, -0.001, -7.238], [-12.244, 0.001, -7.229], [-4.678, 2.665, -7.228], [-9.165, 0.009, -7.2], [-6.119, 0.002, -7.205], [-7.758, 2.674, -7.2], [-10.804, 2.666, -7.204], [-12.29, -0.001, -5.346], [-9.208, 0.006, -5.325], [-10.785, 2.666, -5.329], [-6.139, 0.0, -5.33], [-7.716, 2.671, -5.326], [-3.07, -0.003, -5.353], [-4.634, 2.664, -5.346], [-0.009, -0.002, -5.352], [-1.54, 2.651, -5.428], [-0.004, 1.776, -4.733], [-10.759, -0.886, -4.706], [-12.315, 1.776, -4.708], [-7.682, -0.885, -4.698], [-9.241, 1.78, -4.698], [-4.608, 4.44, -4.708], [-6.164, 1.778, -4.706], [-1.539, 4.426, -4.731], [-3.075, 1.775, -4.733], [0.0, 1.776, -2.831], [-10.768, -0.888, -2.831], [-12.307, 1.776, -2.831], [-7.692, -0.888, -2.831], [-9.23, 1.776, -2.831], [-4.615, 4.441, -2.831], [-6.153, 1.776, -2.831], [-1.538, 4.441, -2.831], [-3.077, 1.776, -2.831], [-1.538, 0.888, -2.204], [-12.307, -1.776, -2.204], [0.0, 3.553, -2.204], [-9.23, -1.776, -2.204], [-10.768, 0.888, -2.204], [-6.153, 3.553, -2.204], [-7.692, 0.888, -2.204], [-3.077, 3.553, -2.204], [-4.615, 0.888, -2.204], [-1.538, 0.888, -0.317], [-12.307, -1.776, -0.317], [0.0, 3.553, -0.317], [-9.23, -1.776, -0.317], [-10.768, 0.888, -0.317], [-6.153, 3.553, -0.317], [-7.692, 0.888, -0.317], [-3.077, 3.553, -0.317], [-4.615, 0.888, -0.317], [-12.307, 0.0, 0.314], [-9.23, 0.0, 0.314], [-10.768, 2.664, 0.314], [-6.153, 0.0, 0.314], [-7.692, 2.664, 0.314], [-3.077, 0.0, 0.314], [-4.615, 2.664, 0.314], [0.0, 0.0, 0.314], [-1.538, 2.664, 0.314], [-12.307, 0.0, 2.206], [-9.23, 0.0, 2.206], [-10.768, 2.664, 2.206], [-6.153, 0.0, 2.206], [-7.692, 2.664, 2.206], [-3.077, 0.0, 2.206], [-4.615, 2.664, 2.206], [0.0, 0.0, 2.206], [-1.538, 2.664, 2.206], [-1.538, 0.888, 2.831], [-12.307, -1.776, 2.831], [0.0, 3.553, 2.831], [-9.23, -1.776, 2.831], [-10.768, 0.888, 2.831], [-6.153, 3.553, 2.831], [-7.692, 0.888, 2.831], [-3.077, 3.553, 2.831], [-4.615, 0.888, 2.831], [-1.537, 0.889, 4.716], [-12.305, -1.776, 4.72], [0.001, 3.552, 4.724], [-9.228, -1.776, 4.725], [-10.769, 0.889, 4.728], [-6.152, 3.554, 4.724], [-7.695, 0.889, 4.725], [-3.075, 3.555, 4.721], [-4.617, 0.891, 4.718], [0.0, 1.772, 5.344], [-10.766, -0.891, 5.35], [-12.308, 1.78, 5.351], [-7.69, -0.887, 5.353], [-9.234, 1.778, 5.356], [-4.613, 4.446, 5.344], [-6.157, 1.776, 5.346], [-1.536, 4.444, 5.344], [-3.076, 1.776, 5.338], [-3.073, 1.775, 7.223], [-13.847, -0.896, 7.234], [-4.612, 4.451, 7.238], [-1.534, 4.446, 7.237], [-10.767, -0.895, 7.244], [-6.16, 1.774, 7.239], [-12.31, 1.785, 7.249], [-7.69, -0.885, 7.251], [-9.236, 1.781, 7.257], [-4.612, 2.666, 7.83], [-12.309, 0.002, 7.842], [-1.538, 2.669, 7.847], [-3.066, 0.006, 7.862], [-6.152, 0.002, 7.872], [-9.232, 0.002, 7.873], [-7.696, 2.668, 7.878], [-0.007, 5.327, 7.885], [-10.775, 2.663, 7.894], [-4.604, 2.672, 9.709], [-12.314, 0.0, 9.724], [-1.54, 2.66, 9.733], [-9.239, -0.003, 9.773], [-3.061, 0.001, 9.776], [-7.688, 2.666, 9.791], [-0.012, 5.315, 9.815], [-6.154, 0.006, 9.807], [-10.775, 2.652, 9.827], [-4.577, 4.427, 10.368], [-3.078, 1.804, 10.386], [-6.125, 1.808, 10.388], [-13.838, -0.863, 10.381], [-10.788, -0.864, 10.403], [-12.334, 1.732, 10.447], [-7.704, -0.887, 10.455], [-9.228, 1.755, 10.489], [-1.553, 4.388, 10.495], [-0.087, 0.115, 12.216], [-5.697, -0.099, 12.296], [-11.067, 2.74, 12.236], [-2.914, 0.168, 12.28], [-8.456, 0.135, 12.515], [-8.331, 2.787, 12.516], [-0.172, 2.808, 12.524], [-11.207, 0.094, 12.537], [-2.982, 2.864, 12.525], [-5.715, 2.753, 12.627], [-1.572, 1.472, 14.246], [-4.465, 1.544, 14.313], [-9.819, -1.22, 14.321], [-12.626, 1.528, 14.314], [-12.612, -1.226, 14.322], [-1.528, 4.209, 14.337], [-9.89, 1.486, 14.379], [-6.993, -1.252, 14.408], [-4.25, 4.282, 14.394], [-7.194, 1.372, 14.455], [-0.16, 2.816, 16.268], [-11.246, 2.813, 16.328], [-5.696, 2.815, 16.351], [-2.935, 0.176, 16.306], [-8.5, 0.122, 16.334], [-2.926, 2.828, 16.276], [-0.156, 0.161, 16.306], [-8.48, 2.794, 16.34], [-5.7, 0.151, 16.345], [-11.255, 0.142, 16.303], [-1.532, 4.151, 18.23], [-12.619, -1.18, 18.266], [-7.113, -1.185, 18.267], [-4.297, 1.484, 18.258], [-9.88, 1.466, 18.275], [-1.523, 1.504, 18.244], [-12.632, 1.479, 18.223], [-7.095, 1.487, 18.259], [-4.311, 4.142, 18.224], [-9.888, -1.195, 18.277], [-0.152, 2.819, 20.208], [-11.249, 2.811, 20.256], [-5.721, 2.817, 20.186], [-2.906, 0.15, 20.175], [-8.498, 0.143, 20.219], [-2.91, 2.822, 20.18], [-0.148, 0.148, 20.207], [-8.495, 2.81, 20.22], [-5.718, 0.146, 20.181], [-11.249, 0.148, 20.262]]}, "structure_relaxed_in_r2scan": {"lattice_angstrom": [[0.0, 5.329, 0.0], [-13.845, -2.664, 0.0], [-2.768, -2.962, 35.379]], "species": ["Rh", "Ta", "Ta", "Ta", "Ta", "Ta", "Rh", "Rh", "Rh", "Rh", "Rh", "Rh", "Rh", "Rh", "Rh", "Rh", "Rh", "Rh", "Rh", "Rh", "Si", "Si", "Si", "Si", "Si", "Si", "Si", "Si", "Si", "C", "C", "C", "C", "C", "C", "C", "C", "C", "Si", "Si", "Si", "Si", "Si", "Si", "Si", "Si", "Si", "C", "C", "C", "C", "C", "C", "C", "C", "C", "Si", "Si", "Si", "Si", "Si", "Si", "Si", "Si", "Si", "C", "C", "C", "C", "C", "C", "C", "C", "C", "Si", "Si", "Si", "Si", "Si", "Si", "Si", "Si", "Si", "C", "C", "C", "C", "C", "C", "C", "C", "C", "Si", "Si", "Si", "Si", "Si", "Si", "Si", "Si", "Si", "C", "C", "C", "C", "C", "C", "C", "C", "C", "Si", "Si", "Si", "Si", "Si", "Si", "Si", "Si", "Si", "C", "C", "C", "C", "C", "C", "C", "C", "C", "Si", "Si", "Si", "Si", "Si", "Si", "Si", "Si", "Si", "C", "C", "C", "C", "C", "C", "C", "C", "C", "Si", "Si", "Si", "Si", "Si", "Si", "Si", "Si", "Si", "C", "C", "C", "C", "C", "C", "C", "C", "C", "Si", "Si", "Si", "Si", "Si", "Si", "Si", "Si", "Si", "Rh", "Rh", "Rh", "Rh", "Rh", "Rh", "Rh", "Rh", "Rh", "Si", "Ta", "Rh", "Ta", "Ta", "Rh", "Rh", "Rh", "Rh", "Ta", "Ta", "Rh", "Rh", "Rh", "Rh", "Rh", "Rh", "Rh", "Rh", "Rh", "Rh", "Rh", "Rh", "Rh", "Rh", "Rh", "Ta", "Ta", "Ta", "Ta", "Ta", "Rh", "Rh", "Rh", "Rh", "Rh", "Rh", "Rh", "Rh", "Rh", "Rh"], "cartesian_positions_angstrom": [[-1.534, 4.418, -13.308], [-12.646, 1.753, -13.309], [-4.271, 4.413, -13.305], [-1.534, 1.76, -13.281], [-7.106, 1.75, -13.273], [-9.824, -0.911, -13.263], [-12.556, -0.907, -13.219], [-4.36, 1.754, -13.22], [-7.05, -0.913, -13.164], [-9.88, 1.752, -13.166], [-0.187, 0.402, -11.303], [-2.884, 0.403, -11.308], [-0.189, 3.118, -11.283], [-2.888, 3.118, -11.28], [-8.464, 3.08, -11.1], [-8.462, 0.416, -11.102], [-5.638, 0.416, -11.118], [-5.643, 3.083, -11.121], [-11.283, 0.419, -11.11], [-11.28, 3.08, -11.123], [-1.538, 4.451, -9.845], [-4.328, 4.413, -9.756], [-13.167, -0.918, -9.74], [-12.595, 1.755, -9.754], [-3.755, 1.74, -9.742], [-7.21, -0.918, -9.721], [-9.713, 1.744, -9.718], [-10.148, -0.922, -9.68], [-6.773, 1.745, -9.682], [-3.183, 1.762, -7.909], [-13.739, -0.901, -7.908], [-1.539, 4.46, -7.934], [-9.311, 1.767, -7.846], [-7.612, -0.897, -7.848], [-12.341, 1.773, -7.871], [-4.581, 4.436, -7.873], [-6.272, 1.766, -7.84], [-10.651, -0.899, -7.839], [-1.539, 2.656, -7.372], [-0.004, -0.002, -7.244], [-3.074, -0.004, -7.244], [-12.244, 0.006, -7.23], [-4.678, 2.67, -7.231], [-9.168, 0.009, -7.199], [-6.126, 0.003, -7.208], [-7.754, 2.674, -7.2], [-10.797, 2.668, -7.206], [-12.285, 0.002, -5.343], [-9.205, 0.007, -5.321], [-10.785, 2.667, -5.326], [-6.137, 0.003, -5.327], [-7.716, 2.671, -5.322], [-3.07, -0.003, -5.353], [-4.636, 2.666, -5.344], [-0.007, -0.003, -5.352], [-1.539, 2.654, -5.419], [-0.002, 1.776, -4.736], [-10.758, -0.886, -4.708], [-12.314, 1.777, -4.711], [-7.682, -0.884, -4.701], [-9.24, 1.78, -4.701], [-4.608, 4.441, -4.711], [-6.164, 1.779, -4.708], [-1.539, 4.43, -4.734], [-3.075, 1.776, -4.736], [0.0, 1.776, -2.831], [-10.768, -0.888, -2.831], [-12.307, 1.776, -2.831], [-7.692, -0.888, -2.831], [-9.23, 1.776, -2.831], [-4.615, 4.441, -2.831], [-6.153, 1.776, -2.831], [-1.538, 4.441, -2.831], [-3.077, 1.776, -2.831], [-1.538, 0.888, -2.204], [-12.307, -1.776, -2.204], [0.0, 3.553, -2.204], [-9.23, -1.776, -2.204], [-10.768, 0.888, -2.204], [-6.153, 3.553, -2.204], [-7.692, 0.888, -2.204], [-3.077, 3.553, -2.204], [-4.615, 0.888, -2.204], [-1.538, 0.888, -0.317], [-12.307, -1.776, -0.317], [0.0, 3.553, -0.317], [-9.23, -1.776, -0.317], [-10.768, 0.888, -0.317], [-6.153, 3.553, -0.317], [-7.692, 0.888, -0.317], [-3.077, 3.553, -0.317], [-4.615, 0.888, -0.317], [-12.307, 0.0, 0.314], [-9.23, 0.0, 0.314], [-10.768, 2.664, 0.314], [-6.153, 0.0, 0.314], [-7.692, 2.664, 0.314], [-3.077, 0.0, 0.314], [-4.615, 2.664, 0.314], [0.0, 0.0, 0.314], [-1.538, 2.664, 0.314], [-12.307, 0.0, 2.206], [-9.23, 0.0, 2.206], [-10.768, 2.664, 2.206], [-6.153, 0.0, 2.206], [-7.692, 2.664, 2.206], [-3.077, 0.0, 2.206], [-4.615, 2.664, 2.206], [0.0, 0.0, 2.206], [-1.538, 2.664, 2.206], [-1.538, 0.888, 2.831], [-12.307, -1.776, 2.831], [0.0, 3.553, 2.831], [-9.23, -1.776, 2.831], [-10.768, 0.888, 2.831], [-6.153, 3.553, 2.831], [-7.692, 0.888, 2.831], [-3.077, 3.553, 2.831], [-4.615, 0.888, 2.831], [-1.539, 0.892, 4.712], [-12.307, -1.772, 4.717], [-0.001, 3.557, 4.721], [-9.233, -1.772, 4.719], [-10.772, 0.893, 4.724], [-6.156, 3.561, 4.718], [-7.699, 0.894, 4.719], [-3.078, 3.559, 4.718], [-4.619, 0.896, 4.713], [-0.002, 1.777, 5.343], [-10.769, -0.886, 5.35], [-12.31, 1.786, 5.352], [-7.696, -0.881, 5.347], [-9.236, 1.784, 5.354], [-4.616, 4.453, 5.344], [-6.16, 1.784, 5.342], [-1.539, 4.449, 5.344], [-3.078, 1.779, 5.337], [-3.076, 1.782, 7.219], [-13.849, -0.886, 7.229], [-4.615, 4.46, 7.232], [-1.541, 4.455, 7.233], [-10.772, -0.883, 7.243], [-6.163, 1.79, 7.226], [-12.314, 1.794, 7.246], [-7.698, -0.873, 7.235], [-9.24, 1.793, 7.25], [-4.614, 2.676, 7.836], [-12.314, 0.013, 7.85], [-1.541, 2.678, 7.844], [-3.071, 0.013, 7.87], [-6.16, 0.017, 7.86], [-9.235, 0.016, 7.873], [-7.699, 2.683, 7.873], [-0.013, 5.337, 7.885], [-10.778, 2.674, 7.894], [-4.604, 2.683, 9.701], [-12.327, 0.01, 9.727], [-1.54, 2.658, 9.718], [-9.254, 0.01, 9.769], [-3.076, 0.006, 9.782], [-7.684, 2.687, 9.769], [-0.017, 5.323, 9.797], [-6.17, 0.031, 9.763], [-10.773, 2.67, 9.81], [-4.61, 4.444, 10.366], [-3.077, 1.817, 10.388], [-6.125, 1.826, 10.384], [-13.85, -0.861, 10.386], [-10.802, -0.854, 10.398], [-12.34, 1.752, 10.434], [-7.703, -0.862, 10.426], [-9.224, 1.778, 10.476], [-1.554, 4.386, 10.488], [-0.093, 0.1, 12.244], [-5.622, -0.224, 12.375], [-11.063, 2.692, 12.223], [-2.872, 0.152, 12.283], [-8.403, 0.095, 12.504], [-8.333, 2.741, 12.516], [-0.171, 2.801, 12.528], [-11.154, 0.053, 12.556], [-2.968, 2.855, 12.528], [-5.719, 2.672, 12.618], [-1.571, 1.457, 14.237], [-4.442, 1.508, 14.313], [-9.792, -1.254, 14.327], [-12.598, 1.482, 14.323], [-12.608, -1.254, 14.305], [-1.516, 4.192, 14.337], [-9.865, 1.457, 14.374], [-7.032, -1.286, 14.426], [-4.242, 4.209, 14.442], [-7.174, 1.338, 14.491], [-0.147, 2.795, 16.271], [-11.237, 2.78, 16.324], [-5.676, 2.782, 16.348], [-2.919, 0.149, 16.307], [-8.483, 0.08, 16.36], [-2.906, 2.796, 16.291], [-0.141, 0.134, 16.3], [-8.472, 2.753, 16.355], [-5.689, 0.121, 16.341], [-11.244, 0.115, 16.296], [-1.52, 4.13, 18.238], [-12.608, -1.204, 18.264], [-7.093, -1.215, 18.277], [-4.28, 1.463, 18.265], [-9.875, 1.444, 18.281], [-1.506, 1.472, 18.243], [-12.626, 1.454, 18.214], [-7.08, 1.455, 18.262], [-4.297, 4.118, 18.231], [-9.871, -1.222, 18.271], [-0.138, 2.793, 20.204], [-11.237, 2.784, 20.24], [-5.701, 2.792, 20.185], [-2.895, 0.126, 20.181], [-8.484, 0.12, 20.215], [-2.899, 2.798, 20.185], [-0.136, 0.123, 20.206], [-8.479, 2.783, 20.219], [-5.703, 0.122, 20.182], [-11.239, 0.122, 20.248]]}}], "notes_on_the_results": {"notes": ["the search could add or remove atoms at the chemical potentials given, as if from a reservoir, and the interface energy includes what that gained; had the two crystals been their only source, with pure elements left over, the same cells would give 1.83 J/m², or less if those elements reacted in turn"]}, "run_times": ["structure search with the learned potential PET-MAD, 3 runs (75 to 223 atoms): 442 to 1,191 s each on 16 vCPUs (AMD EPYC).", "r²SCAN relaxation in our DFT code (223 atoms): 383 s on 16 vCPUs (AMD EPYC).", "r²SCAN single point in our DFT code (223 atoms): 887 s on 16 vCPUs (AMD EPYC)."]}